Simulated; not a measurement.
{"property": "core-level binding energies and their shifts (XPS)", "surface": "hydroxylated β-Ga₂O₃(010), with 5.8 terminal OH and 5.8 bridging OH per nm²", "species": "What this step leaves on the surface.", "step": "First ligand exchange, on hydroxylated β-Ga₂O₃(010), with 5.8 terminal OH and 5.8 bridging OH per nm²: GaEt₃ binds at O–H and loses Et as C₂H₆", "equation": "O–H* + GaEt₃ → O–GaEt₂* + C₂H₆", "notation": "A star marks what is bound to the surface. Et is ethyl.", "molecules": ["GaEt₃, triethylgallium (TEGa)", "C₂H₆, ethane"], "structure_from": "r²SCAN+rVV10 in our DFT code relaxed it, after a search with a learned potential. In that functional the step's energy is -2.27 eV, where a negative one is downhill. That doesn't show that the step occurs, and the product may have lower forms.", "series": ["Core levels after a step on several surfaces: GaEt₃ binds at X–H and loses Et as C₂H₆, changing the surface", "Core levels after a step on hydroxylated β-Ga₂O₃(010), with 5.8 terminal OH and 5.8 bridging OH per nm²: GaL₃ binds at O–H and loses L as HL, changing the ligand L", "Core levels after a step on hydroxylated β-Ga₂O₃(010), with 5.8 terminal OH and 5.8 bridging OH per nm²: GaEt₃ loses one Et after another, the first as it arrives from the gas, changing the number of ligands already lost"], "slab": "The slab was cut from the bulk crystal, with 6 planes, of which the lowest 2 are held. Water was split on it, at places that were sought with the learned potential PET-MAD and ranked in r²SCAN+rVV10. Its back has the same ending, which is held too. Here its cell has 88 O, 49 Ga, 41 H and 4 C in all, on 1.37 nm², which makes 0.73 of the added species per nm². The clean face is metastable, as a rearranged form of a slab of 168 atoms lies about 0.9 eV lower in r²SCAN+rVV10.", "definition": "A binding energy is the energy that takes one electron out of that atom's core shell, with the other electrons relaxed and the nuclei held, as in the main line of an X-ray photoelectron spectrum (XPS). It counts from the clean face's vacuum level, with the substrate's own lines held where they are on the clean face, as spectra are aligned in practice. A measured spectrum counts from the sample's Fermi level, and so lies several eV lower, so it's the distances between the lines here, the substrate's included, that compare with one. A shift is this line less the other, so that a positive one is a higher binding energy. Its initial-state part is the change in the depth of the shell's Kohn–Sham level without a hole, and its final-state part is the rest, which is negative where the hole is better screened. Satellites, multiplets and vibrations are left out.", "method": "Plane-wave PAW DFT in VASP 6.6.1, in r²SCAN, HSE06 and PBEsol, all on that one structure, with a cutoff of 450 eV, real-space projectors, Gaussian smearing of 0.05 eV, the Γ point, and the Coulomb kernel cut off across the vacuum. The PAW files are O, Ga_d, H and C. Each energy is the difference of two self-consistent total energies, with and without the hole (ΔSCF). The hole is spherical and has no spin, and the rest of the core is frozen. The runs have no spin. The electron leaves the slab. Our own classical correction turns the thin slab, with a hole in every cell, into a thick solid with one hole. It treats the hole as a charge in a layered dielectric (after Komsa and Pasquarello, Phys. Rev. Lett. 110, 095505, 2013), whose permittivity is the slab's own answer to a field in r²SCAN. With a hole the bands' fillings are held, with few or no empty bands, so VASP's warnings of too few bands and of their order are expected. The energy is minimised until a step gains under 3 meV, or for at most 16 steps (twice, if those still gain over 30), in PBEsol from the ground state's orbitals, and then in each other functional from the last one's. That aims at the state which grows out of the ground state, though where the hole pulls an empty level down, electrons can drift into it. Charges are Bader's, from critic2, and count the hole's own. They're only a rough guide to a shift, since a hole makes its atom's basin swell, and the border between two atoms of one element moves easily. So a species' gain of Bader electrons overstates what the hole draws from the slab, most of all where its atom is bonded to the surface. A bond here is a distance within about 0.4 Å of the sum of two covalent radii.", "scale": "The calculation gives only differences, so each functional is made to match one measured line of each element, which no shift depends on: Ga 2p3/2 at 1116.4 eV from the Fermi level in gallium (as given by the X-Ray Data Booklet), with HSE06 made to match r²SCAN on GaMe3 gas instead; C 1s at 290.84 eV in CH4 gas (as given by Wang and Chong, 2025); O 1s at 539.9 eV in H2O gas (as given by Ozaki et al., 2016). ", "known_errors": "Our lab check was on OH, water and small molecules on oxides, half of them on TiO₂. r²SCAN missed 14 measured shifts between two lines of one element in one sample by 0.30 eV on average, or 11% of their mean size (HSE06 by 0.31 eV and PBEsol by 0.29 eV), and by 1.1 at most, and had the right sign in 14 of the 14 of 0.2 eV or more. It missed 4 distances between lines of unlike elements by 0.34 eV on average, or 0.16% (HSE06 by 0.26 eV and PBEsol by 0.53 eV), and by 0.5 at most. That met our own marks. It had no case like this one, with such a species on this sort of substrate, so these values' errors may be larger. The scale of Ga is set in a metallic crystal, and carries over to other materials less well. On such scales r²SCAN's binding energies of gases were off from measurements by -0.1 to +0.1 eV for Sn, -1.2 to -0.3 eV for Ti, -1.1 to -0.3 eV for Cr, +0.3 to +0.4 eV for Fe and +0.2 to +0.9 eV for Co (at most 0.3%), and no other element was tested. A distance between such a line and another element's has that error too, and shifts between like compounds should be surer. On the molecules by which we chose the PAW files, r²SCAN's shifts differed on average from those of all-electron PySCF, whose whole core relaxes, by 0.04 eV for Ga (2%; 4 molecules; 0.29 eV in the final-state part alone), 0.05 eV for C (1%; 10 molecules; 0.03 eV in the final-state part alone) and 0.03 eV for O (2%; 8 molecules; 0.05 eV in the final-state part alone). In tests on a few insulators and semiconductors, a line moved by 0.03 eV on average and 0.16 at most with the holes twice as far apart, at the same coverage (21 holes, in PBEsol); by 0.03 eV on average and 0.10 at most with a thicker slab (9 holes, in PBEsol); by 0.01 eV on average and 0.08 at most with a finer k-mesh (15 holes, in PBEsol); by 0.03 eV on average and 0.13 at most with a cutoff of 600 eV and exact projectors (9 holes, in r²SCAN). Between our thin slabs of one compound, the distance of the substrate's own lines from each other varies by up to about 0.4 eV (0.7 in SrTiO₃). No shift of a surface species from a free molecule was checked against measurements, and such a one also has the error of the face's vacuum level. The lines are for this coverage, and include the field of the species in the other cells. In three PBEsol tests outside metals, a quarter of the coverage moved a line by 0.14 to 0.37 eV, or 14 to 27% of the species' change to the vacuum level. A line also depends on its structure: bonds 0.02 Å shorter moved one molecule's Hf 4f by 0.22 eV.", "substrate": {"about": "Its own lines are of a hole on one atom near the clean slab's middle, which is only 6 Å under its outermost atoms, moved by their initial-state shifts to the mean of that element's atoms there.", "binding_energy_eV": {"Ga 2p3/2": {"r²SCAN": 1122.49, "HSE06": 1122.66, "PBEsol": 1122.23}, "O 1s": {"r²SCAN": 535.74, "HSE06": 535.76, "PBEsol": 535.77}}, "standard_deviation_of_those_atoms'_levels_in_r²SCAN_eV": {"Ga": 0.1, "O": 0.19}, "electronic_permittivity_in_the_slab's_middle_in_r²SCAN": 3.8, "change_of_the_vacuum_level_from_the_clean_face's_in_r²SCAN_eV": -0.14}, "lines": [{"line": "Ga 2p3/2", "atom": "Ga1", "which_is": "Ga in C4H10Ga, bonded to 2 C, and to 2 O of the surface", "atoms_like_it_with_itself": 1, "bond_lengths_ang": {"C": [1.97, 1.99], "surface O": [1.93, 2.0]}, "height_over_the_clean_face's_outermost_heavy_atom_ang": 0.1, "binding_energy_eV": {"r²SCAN": 1122.01, "HSE06": 1122.09, "PBEsol": 1121.82}, "shifts": [{"from": "the substrate's own line", "eV": {"r²SCAN": -0.48, "HSE06": -0.57, "PBEsol": -0.41}, "initial-state_part_in_r²SCAN_eV": -0.18, "final-state_part_in_r²SCAN_eV": -0.3}, {"from": "free GaEt3's Ga bonded to 3 C", "eV": {"r²SCAN": -0.75, "HSE06": -0.68, "PBEsol": -0.85}, "initial-state_part_in_r²SCAN_eV": 0.08, "final-state_part_in_r²SCAN_eV": -0.83}], "in_r²SCAN": {"bader_charge_without_and_with_the_hole_e": [1.48, 1.78], "species'_gain_of_bader_electrons_with_the_hole": 0.26, "correction_for_the_hole's_images_already_included_eV": 2.6}}, {"line": "C 1s", "atom": "C2", "which_is": "C in C4H10Ga, bonded to 2 H, C and Ga", "atoms_like_it_with_itself": 1, "bond_lengths_ang": {"H": [1.09, 1.09], "C": [1.54], "Ga": [1.97]}, "height_over_the_clean_face's_outermost_heavy_atom_ang": 0.6, "binding_energy_eV": {"r²SCAN": 288.47, "HSE06": 288.53, "PBEsol": 288.52}, "shifts": [{"from": "free GaEt3's C bonded to 2 H, C and Ga", "eV": {"r²SCAN": -1.01, "HSE06": -0.98, "PBEsol": -1.09}, "initial-state_part_in_r²SCAN_eV": 0.1, "final-state_part_in_r²SCAN_eV": -1.11}], "in_r²SCAN": {"bader_charge_without_and_with_the_hole_e": [-0.35, -1.18], "species'_gain_of_bader_electrons_with_the_hole": 0.17, "correction_for_the_hole's_images_already_included_eV": 2.64}}, {"line": "C 1s", "atom": "C3", "which_is": "C in C4H10Ga, bonded to 2 H, C and Ga", "atoms_like_it_with_itself": 1, "bond_lengths_ang": {"H": [1.1, 1.1], "C": [1.53], "Ga": [1.99]}, "height_over_the_clean_face's_outermost_heavy_atom_ang": 1.5, "binding_energy_eV": {"r²SCAN": 289.02, "HSE06": 289.08, "PBEsol": 289.09}, "shifts": [{"from": "free GaEt3's C bonded to 2 H, C and Ga", "eV": {"r²SCAN": -0.47, "HSE06": -0.44, "PBEsol": -0.52}, "initial-state_part_in_r²SCAN_eV": 0.46, "final-state_part_in_r²SCAN_eV": -0.93}], "in_r²SCAN": {"bader_charge_without_and_with_the_hole_e": [-0.36, -1.14], "species'_gain_of_bader_electrons_with_the_hole": 0.15, "correction_for_the_hole's_images_already_included_eV": 2.75}}, {"line": "C 1s", "atom": "C4", "which_is": "C in C4H10Ga, bonded to 3 H and C", "atoms_like_it_with_itself": 1, "bond_lengths_ang": {"H": [1.09, 1.09, 1.09], "C": [1.54]}, "height_over_the_clean_face's_outermost_heavy_atom_ang": 1.6, "binding_energy_eV": {"r²SCAN": 289.52, "HSE06": 289.55, "PBEsol": 289.48}, "shifts": [{"from": "free GaEt3's C bonded to 3 H and C", "eV": {"r²SCAN": -0.8, "HSE06": -0.78, "PBEsol": -0.86}, "initial-state_part_in_r²SCAN_eV": 0.26, "final-state_part_in_r²SCAN_eV": -1.06}], "in_r²SCAN": {"bader_charge_without_and_with_the_hole_e": [0.02, -1.07], "species'_gain_of_bader_electrons_with_the_hole": 0.12, "correction_for_the_hole's_images_already_included_eV": 2.78}}, {"line": "C 1s", "atom": "C5", "which_is": "C in C4H10Ga, bonded to 3 H and C", "atoms_like_it_with_itself": 1, "bond_lengths_ang": {"H": [1.09, 1.09, 1.1], "C": [1.53]}, "height_over_the_clean_face's_outermost_heavy_atom_ang": 1.3, "binding_energy_eV": {"r²SCAN": 289.88, "HSE06": 289.93, "PBEsol": 289.82}, "shifts": [{"from": "free GaEt3's C bonded to 3 H and C", "eV": {"r²SCAN": -0.44, "HSE06": -0.4, "PBEsol": -0.52}, "initial-state_part_in_r²SCAN_eV": 0.61, "final-state_part_in_r²SCAN_eV": -1.05}], "in_r²SCAN": {"bader_charge_without_and_with_the_hole_e": [0.0, -1.09], "species'_gain_of_bader_electrons_with_the_hole": 0.11, "correction_for_the_hole's_images_already_included_eV": 2.75}}, {"line": "O 1s", "atom": "O6", "which_is": "surface O bonded to H and Ga, and to Ga of the species", "atoms_like_it_with_itself": 1, "bond_lengths_ang": {"H": [0.97], "Ga": [1.92], "species Ga": [2.0]}, "height_over_the_clean_face's_outermost_heavy_atom_ang": -0.3, "binding_energy_eV": {"r²SCAN": 537.41, "HSE06": 537.42, "PBEsol": 537.32}, "shifts": [{"from": "the substrate's own line", "eV": {"r²SCAN": 1.67, "HSE06": 1.66, "PBEsol": 1.55}, "initial-state_part_in_r²SCAN_eV": 0.81, "final-state_part_in_r²SCAN_eV": 0.86}], "in_r²SCAN": {"bader_charge_without_and_with_the_hole_e": [-1.29, -0.79], "correction_for_the_hole's_images_already_included_eV": 2.53}}, {"line": "O 1s", "atom": "O7", "which_is": "surface O bonded to 2 Ga, and to Ga of the species", "atoms_like_it_with_itself": 1, "bond_lengths_ang": {"Ga": [1.86, 1.91], "species Ga": [1.93]}, "height_over_the_clean_face's_outermost_heavy_atom_ang": -1.7, "binding_energy_eV": {"r²SCAN": 535.91, "HSE06": 535.93, "PBEsol": 535.94}, "shifts": [{"from": "the substrate's own line", "eV": {"r²SCAN": 0.17, "HSE06": 0.17, "PBEsol": 0.17}, "initial-state_part_in_r²SCAN_eV": 0.2, "final-state_part_in_r²SCAN_eV": -0.03}], "in_r²SCAN": {"bader_charge_without_and_with_the_hole_e": [-1.28, -0.78], "correction_for_the_hole's_images_already_included_eV": 2.41}}], "agreement_of_the_functionals": {"shifts_whose_sign_they_agree_on": 8, "shifts_whose_sign_they_disagree_on": 0, "their_mean_span": "0.11 eV, or 15% of the shifts' mean size"}, "clean_face's_top_atoms'_binding_energies_in_r²SCAN_eV": ["O bonded to H and Ga, 0.2 Å deep: 536.30", "O bonded to H and Ga, 0.6 Å deep: 536.90", "Ga bonded to 4 O, 1.6 Å deep: 1122.52", "O bonded to H and 2 Ga, 1.7 Å deep: 536.92", "Ga bonded to 5 O, 1.9 Å deep: 1122.60", "Ga bonded to 6 O, 3.2 Å deep: 1122.49", "O bonded to 3 Ga, 1.9 Å deep: 535.66", "O bonded to 4 Ga, 3.3 Å deep: 535.92", "Ga bonded to 4 O, 3.4 Å deep: 1122.70"], "structure": {"about": "In Å, with z along the outward normal. The atoms with lines are numbered, and the rest of the species and the slab's nearest atoms follow.", "cell_ang": [[11.595, 0.0, 0.0], [-2.913, 11.854, 0.0], [0.0, 0.0, 24.0]], "atoms": ["Ga1 0.00 0.00 0.00", "C2 -1.31 1.37 0.53", "C3 0.10 -1.38 1.43", "C4 -0.68 2.30 1.58", "C5 -0.94 -2.48 1.22", "O6 1.70 1.01 -0.32", "O7 -0.02 -0.80 -1.75", "H -0.22 1.74 2.39", "H 0.08 2.95 1.15", "H -1.43 2.96 2.03", "H -2.16 0.84 0.96", "H -1.71 1.99 -0.27", "H -1.93 -2.06 1.01", "H -0.70 -3.16 0.39", "H -1.05 -3.12 2.10", "H 1.09 -1.79 1.66", "H -0.17 -0.81 2.33", "H 1.67 1.85 0.15", "H 1.52 -2.68 0.18", "Ga -0.12 0.24 -3.30", "Ga 0.32 -2.66 -1.99", "Ga 2.62 1.16 -2.00", "H -0.69 3.65 -1.07", "O -2.90 3.03 -1.96", "Ga -3.22 1.17 -1.98", "O -0.17 3.24 -1.80", "H 2.54 -1.25 -1.20", "H 0.85 5.25 0.22", "O 2.98 -0.71 -1.90", "O 1.78 -2.69 -0.75", "O -4.38 0.85 -0.55", "O 1.65 4.78 -0.05", "O -0.11 -4.49 -1.88", "H -3.30 -1.22 -1.16", "H -4.51 -2.66 0.28", "O -2.81 -0.73 -1.87", "O -1.28 -2.76 -3.35", "O 2.93 3.01 -1.92", "O -4.20 -2.62 -0.63", "H -2.93 -3.92 -1.27", "H -2.27 5.00 0.16"]}, "run_times": ["the ground state of a slab in VASP, in PBEsol and then r²SCAN and then HSE06, with its answer to a field (182 atoms): 7,280 s on 16 vCPUs (AMD EPYC).", "a core hole of a slab in VASP, in PBEsol and then r²SCAN and then HSE06, 7 runs (182 atoms): 2,155 to 3,618 s each on 16 vCPUs (AMD EPYC, Intel Xeon)."]}